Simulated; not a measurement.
{"formula": "CaMg2", "space_group": "P6_3/mmc", "property": "relaxed structure and ground state", "method": {"name": "optB88-vdW", "program": "VASP 6.6.1", "in_general": "The crystal is relaxed with density functional theory in VASP, a plane-wave PAW code, using optB88-vdW, a nonlocal van der Waals functional, with spin. DFT starts from a learned potential's guess (PET-MAD or PET-OMat) where that lies near the starting structure, and from the starting structure too where the guess goes far. A few collinear magnetic orders are tried wherever a moment survives, and the relaxation keeps the starting symmetry unless such an order lowers it. All this is at 0 K, for perfectly ordered crystals, without zero-point energy, spin–orbit coupling or a Hubbard U. VASP gives the energies, forces and stresses, and our own optimiser moves the atoms and the cell, with the stress corrected for the finite cutoff."}, "structure": {"cell": {"a": 6.205, "c": 9.977}, "sites": [["Ca", "4f", "1/3", "2/3", 0.0619], ["Mg", "2a", 0, 0, 0], ["Mg", "6h", 0.8302, 0.6604, 0.25]], "relaxed_in": "optB88-vdW", "starting_structure": "a measured one from the Crystallography Open Database", "before_relaxation": {"space_group": "P6_3/mmc", "cell": {"a": 6.261, "c": 10.157}, "sites": [["Ca", "4f", "1/3", "2/3", 0.0619], ["Mg", "2a", 0, 0, 0], ["Mg", "6h", 0.8313, 0.6626, 0.25]]}}, "values": {"volume_Å3_per_atom": 27.72, "density_g_per_cm3": 1.77, "formation_energy_eV_per_atom": -0.146, "band_gap_eV": 0.0, "magnetic_order": "none"}, "measured": ["Measured at an unlisted temperature: a = 6.261 Å and c = 10.157 Å (Amerioun et al., Inorganic Chemistry, 2003; COD 4313238). The relaxed volume is 3.5% smaller. In the measured cell, the relaxed fractional coordinates put every atom within 0.02 Å of its measured place."], "notes_on_the_results": {"notes": ["Relaxed CaMg₂: space group P6_3/mmc, 12 atoms in the primitive cell, 27.72 Å³ per atom, 1.77 g/cm³", "Neighbours: Ca has 12 Mg (3 at 3.57, 6 at 3.63 and 3 at 3.64 Å) and 4 Ca (1 at 3.75 and 3 at 3.79 Å). Mg1 has 6 Mg at 3.09 Å and 6 Ca at 3.64 Å [icosahedron]. Mg2 has 6 Mg (2 at 3.04, 2 at 3.09 and 2 at 3.16 Å) and 6 Ca (2 at 3.57 and 4 at 3.63 Å) [icosahedron].", "Formation energy: −0.146 eV per atom, from fcc Ca (space group Fm-3m) and hcp Mg (space group P6_3/mmc).", "Magnetism: no moments survive from a start with parallel spins.", "Band gap (optB88-vdW): none, so it is a metal. The density of states at the Fermi level, averaged over about 0.1 eV, is 0.60 per eV per atom."]}, "run_times": {"this_calculation": ["VASP, optB88-vdW single point, 2 runs (12 atoms): 78 s (18 k-points, spin-polarised, light settings) and 3.7 min (196 k-points) on 16 vCPUs.", "The learned potential PET-OMat, finite-difference Hessian to precondition DFT's relaxation (12 atoms): 10 s on 4 vCPUs (AMD EPYC).", "VASP, optB88-vdW relaxation (12 atoms, 75 k-points, 4 steps): 3.1 min on 16 vCPUs (Intel Xeon).", "VASP, optB88-vdW single point with band energies (12 atoms, 196 k-points, bands at 60 k-points): 3.8 min on 16 vCPUs (AMD EPYC).", "Together these used 3.2 vCPU-hours."]}}